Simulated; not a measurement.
{"formula": "Bi2CoAlO6", "space_group": "R3", "property": "spin–orbit splittings at the band edges", "method": {"name": "r²SCAN with spin–orbit coupling", "program": "dft", "known_error": "In our tests on 11 semiconductors with no atom heavier than tellurium, r²SCAN's split-off energies were typically 5% under the measured ones (in Carrier and Wei, arXiv:cond-mat/0403409), while its gaps are usually too narrow, and its spin splittings have had only one test against measurement (Sakano et al., arXiv:1205.3005)."}, "notes": ["The bands, and so the gap, were made self-consistent with spin–orbit coupling, with no atom moved.", "Coordinates of k are in the reciprocal axes of the conventional cell.", "The remaining notes are on the crystal's structure and ground state.", "In a compound of low-spin Fe, Co or Ni without moments, the gap in r²SCAN+U can be too wide as well as too narrow."], "caution": "Some of these results are doubtful; see the notes after them.", "values": {"r²SCAN_gap_without_the_coupling_eV": 1.55, "r²SCAN_gap_with_the_coupling_eV": 1.5, "valence_top_at": "near k = (0.33, 0.17, 1.17)", "conduction_bottom_at": "near k = (0.5, −0.49, 1.01)", "valence_spin_splitting_meV": 21, "conduction_spin_splitting_meV": 3, "conduction_spin_splitting_coefficient_α_eV_Å": 0.16}, "structure": {"cell": {"a": 5.378, "c": 13.248}, "sites": [["Bi", "3a", 0, 0, 0], ["Bi", "3a", 0, 0, 0.4981], ["Al", "3a", 0, 0, 0.2277], ["Co", "3a", 0, 0, 0.723], ["O", "9b", 0.1233, 0.3438, 0.2986], ["O", "9b", 0.1236, 0.7761, 0.7988]], "relaxed_in": "r²SCAN+U (U = 2.3 eV on Co)", "starting_structure": "a guess, made by putting other elements into a known structure and scaling its cell"}, "ground_state": {"method": "r²SCAN+U", "program": "dft", "energy_above_hull_meV_per_atom": 89, "magnetic_order": "none"}, "notes_on_the_results": {"notes": ["r²SCAN's gap with the coupling, 1.50 eV, is well under HSE06's with spin–orbit coupling, 3.07, which can make the spin splittings many times too large.", "Without the coupling, neither edge is a threefold level that lies clear of the other bands, so no split-off energy is given.", "Spins at the valence edge: the band's two branches lie 21 meV apart. The edge is a valley away from the k-points at which time reversal makes them meet, so it has no linear coefficient. Of such points the band comes nearest to the edge at the zone-boundary point k = (0, 0, 1.5), 88 meV lower, near which its branches part by 2αk, with α of 0.08 eV Å across [0 0 1] and next to nothing along it.", "Spins at the conduction edge: the band's two branches lie 3.5 meV apart. The edge lies 0.018 Å⁻¹ from the zone-boundary point k = (0, 0.5, 1), where time reversal makes them meet, and under 1 meV lower than the band there. Near that point they part by 2αk, with a linear coefficient α of 0.16 eV Å roughly along [2 1 1], 0.08 roughly along [3 0 −1], and next to nothing at right angles to both. The edge's offset is partly in a direction with less splitting, and parts the levels only as 0.011 Å⁻¹ would at the largest α. The spins circle round the point at right angles to k, in Rashba's pattern. Their component along any one axis makes up at most 77% of their squared length, with each direction of k weighted by its splitting squared. The points that are equivalent to it, or nearly, have other axes, and over them all the share is 43%. Rashba's pattern makes up 86% of the spins' squared length, with the same weights."]}, "run_times": {"this_property": ["r²SCAN single point, 2 runs (10 atoms): 8 s (98 k-points) and 15 s (7×7×7 k-mesh) on 4 vCPUs (AMD EPYC).", "r²SCAN single point with band energies, 3 runs (10 atoms, 98 k-points): from 9 s (bands at 22 k-points) to 16 s (bands at 92 k-points) on 4 vCPUs (AMD EPYC), summing to 34 s.", "r²SCAN+SOC single point with band energies (10 atoms, 98 k-points, with a search for the band edges over many further k-points): 19 s on 16 vCPUs (AMD EPYC).", "Together these used 8.9 vCPU-minutes."]}}